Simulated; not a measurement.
{"formula": "LaYO3", "space_group": "Pnma", "property": "core-level shift in X-ray photoemission", "of": {"line": "O 1s", "reference": "IrO₂, in space group 136"}, "method": {"name": "r²SCAN without spin–orbit coupling, with a core electron taken out of one atom in a supercell of 40 atoms, and the valence electrons relaxed (ΔSCF). Our own script subtracts the reference crystal's result", "program": "VASP 6.6.1, with our DFT code and pydefect 0.10.1 for a charged supercell's images", "known_error": "In our tests on 16 lines of oxides with a gap, 11 shifts were 0.4 to 1.5 eV above the measured ones, by 1.1 on average, and the others, which were Ti's and those of the narrow-gap Bi₂O₂Se, were up to 0.8 below them."}, "notes": ["The hole leaves the supercell charged. The screening part includes a correction of +0.57 eV for its periodic images, with the electrons' permittivity of 4.1 to 4.4 that our DFT code gives in r²SCAN.", "Counted from the valence band's top, as the known error's measurements of such crystals are too, a shift tells as much of that top as of the atom's charge. Counted from the Fermi level, as most spectra are, the line would lie higher by up to that top's real distance from the conduction band. The top is r²SCAN's, whose error differs between kinds of state, so a small shift between two crystals with unlike tops may be the functional's.", "The sites of O are numbered as the structure lists them, and a value without a site is the mean over its atoms.", "A positive shift is a higher binding energy than the reference's. The initial-state part is from the level's depth in the ground state, and the screening part is positive where the hole is screened less well than in the reference. Satellites, vibrations and surfaces are left out.", "The level's depth is from the crystal's own cell, and the screening part from two runs of the supercell with the same settings, with the hole and without. There the hole's atom is a species of its own, and the others may have softer PAW files.", "The reference was calculated at its measured structure.", "The remaining notes are on the crystal's structure and ground state.", "The gap in r²SCAN is typically 20 to 30% too narrow, by our tests."], "structure": {"cell": {"a": 6.089, "b": 8.526, "c": 5.885}, "sites": [["La", "4c", 0.0489, 0.25, 0.4844], ["Y", "4a", 0, 0, 0], ["O", "4c", 0.4405, 0.25, 0.6296], ["O", "8d", 0.1938, 0.569, 0.692]], "relaxed_in": "r²SCAN", "starting_structure": "a calculated one from the Materials Project"}, "values": {"binding_energy_from_the_valence_band_top_eV": 527.28, "binding_energy_shift_eV": -2.72, "initial_state_part_eV": -4.15, "screening_part_eV": 1.44, "binding_energy_from_the_valence_band_top_by_site_eV": {"O1": 527.29, "O2": 527.28}, "binding_energy_shift_by_site_eV": {"O1": -2.71, "O2": -2.72}, "initial_state_part_by_site_eV": {"O1": -4.15, "O2": -4.15}, "screening_part_by_site_eV": {"O1": 1.44, "O2": 1.43}, "counted_from": "the valence band's top", "reference_counted_from": "the Fermi level"}, "ground_state": {"method": "r²SCAN", "program": "our DFT code", "energy_above_hull_meV_per_atom": 16, "magnetic_order": "none"}, "run_times": {"this_property": ["Our DFT code, r²SCAN DFPT permittivity and Born charges with their ground state (20 atoms, 36 k-points, 144-point k-mesh for the field's response in a reduced basis): 5.5 min on 4 vCPUs (Intel Xeon 6975P-C).", "pydefect, image-charge correction: 2 s on 4 vCPUs (AMD EPYC).", "Its runs, timed or not, include those on its reference."]}}